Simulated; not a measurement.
{"material": "Co on c-BN(001)", "family": "contacts to nitride semiconductors", "design": {"semiconductor": "c-BN", "face": "(001)", "contact": "Co"}, "name": "Co on c-BN(001)", "semiconductor": "c-BN", "semiconductor_face": "(001)", "contact": "Co", "contact_structure": "hcp", "contact_space_group": "P6_3/mmc", "spin": "collinear, started from parallel moments", "terminating_element": null, "segregated_element": null, "method": "Periodic cells of alternating semiconductor and contact, each with two interfaces and its own orientation of the contact, which takes the strain. The learned potential PET-MAD chose each cell's endings and arrangement. Our DFT code then relaxed all but the semiconductor's middle in r²SCAN (PAW, 480 eV). A barrier joins r²SCAN's Fermi level to the bulk's HSE06 band edges through the electrostatic potential in that middle, with spin–orbit coupling in the valence edge. It and the interface energy are means of the cell's two interfaces. The interface energy is against the bulk semiconductor and the strained contact, whose strain energy is r²SCAN's, at the chemical potentials given, which are in the middle of any range that is left free, and against the pure element for any added atoms. What any stress in that crystal adds to their difference is taken out. The comparison with measurements doesn't test that strain energy. The interface energy with no reservoir has each cell at the potentials that favour it least, of those that the two crystals allow. A relaxation has settled once its forces are under 0.12 eV/Å and the next step promises under 0.03 eV, or once they are under 0.35 eV/Å and two steps have gained under 0.03 eV.", "check_against_measurements": {"summary": "This method failed its comparison with measurements on such contacts. Against published electron barriers of 13 contacts on GaN and AlN, it was 1.16 eV off (root mean square), though studies of n-type and p-type layers differ by more than that among themselves. Within one study, the difference between two contacts was 1.00 eV off, which is worse than the 0.42 eV of predicting none. AlGaN₂, BN, most compounds and interface energies are unchecked. That comparison came before the search was made to favour stoichiometric faces, and a rerun of most of its cases was still worse than predicting none. The calculated gaps of GaN and AlN are 3.15 and 5.61 eV, against a measured 3.43 (Liu et al., MRS Proceedings) and 6.02 (Physical Review B 82, 075208, 2010). So these values are this method's, and aren't known to be a real contact's.", "properties": {}}, "notes": ["with one cell, the barrier is that of the arrangement found, and another search could give a different one", "every interface is clean and at 0 K; the search lets the outer 3 to 4 Å of each crystal mix, which for a reactive metal can take up most or all of the contact, as that may be only 11 Å thick", "the search is short and can miss the lowest arrangement, and the barriers have no image lowering or band bending", "the k-mesh is shifted to leave out the zone's centre, so states at a band's very edge aren't sampled; a negative barrier means that the Fermi level lies in the band, and its size is rough", "VASP supplied the band edges' small steps from the k-mesh to the true extrema, and the spin–orbit shift", "in choosing the cells, any more or less N than a stoichiometric face has was priced at whichever end of the semiconductor's range of chemical potentials favours it least"], "electron_barrier_eV": 3.29, "hole_barrier_eV": 2.49, "hse06_band_gap_eV": 5.78, "interface_energy_J_per_m2": 5.05, "interface_energy_with_no_reservoir_J_per_m2": 5.05, "values_are": "means over the cells", "cells_without_a_result": 0, "barrier_standard_error_eV": 0.88, "barrier_standard_error_is": "from the difference between a cell's two interfaces", "chemical_potentials_against_the_elements_eV": {"B": -1.32, "N": -1.32, "Co": 0.0}, "cells": [{"contact_face": "(10-10)", "contact_strains_percent": [3.4, -4.6], "area_angstrom2": 39.2, "formula": "B51Co56N51", "electron_barrier_eV": 3.29, "hole_barrier_eV": 2.49, "interface_energy_J_per_m2": 5.05, "rough_electron_barriers_at_the_semiconductors_upper_and_lower_faces_from_the_field_in_its_middle_eV": [2.41, 4.17], "k_mesh": [6, 4, 1], "largest_force_eV_per_angstrom": 0.292, "relaxation_settled": true, "thickest_mixed_layer_angstrom": 0.0, "contact_atoms": 56, "contact_atoms_over_3.6_angstrom_from_the_semiconductors": 36, "structure_from_the_learned_potential": {"lattice_angstrom": [[5.11, 0.0, 0.0], [0.0, 7.665, 0.0], [-1.365, 0.093, 30.225]], "species": ["Co", "Co", "Co", "Co", "Co", "Co", "Co", "Co", "Co", "Co", "Co", "Co", "Co", "Co", "Co", "Co", "B", "B", "B", "N", "N", "N", "N", "N", "N", "B", "B", "B", "B", "B", "B", "N", "N", "N", "N", "N", "N", "B", "B", "B", "B", "B", "B", "N", "N", "N", "N", "N", "N", "B", "B", "B", "B", "B", "B", "N", "N", "N", "N", "N", "N", "B", "B", "B", "B", "B", "B", "N", "N", "N", "N", "N", "N", "B", "B", "B", "B", "B", "B", "N", "N", "N", "N", "N", "N", "B", "B", "B", "B", "B", "B", "N", "N", "N", "N", "N", "N", "B", "B", "B", "B", "B", "B", "N", "N", "N", "N", "N", "N", "B", "B", "B", "B", "B", "B", "N", "N", "N", "Co", "Co", "Co", "Co", "Co", "Co", "Co", "Co", "Co", "Co", "Co", "Co", "Co", "Co", "Co", "Co", "Co", "Co", "Co", "Co", "Co", "Co", "Co", "Co", "Co", "Co", "Co", "Co", "Co", "Co", "Co", "Co", "Co", "Co", "Co", "Co", "Co", "Co", "Co", "Co"], "cartesian_positions_angstrom": [[0.083, 6.01, -10.964], [2.642, 2.179, -10.91], [2.649, 6.043, -10.924], [0.082, 2.21, -10.86], [3.84, 4.096, -10.278], [1.462, 4.1, -10.281], [1.362, 0.289, -10.239], [3.924, 0.289, -10.205], [1.265, 6.093, -8.964], [4.02, 6.065, -8.952], [1.39, 2.089, -8.754], [3.821, 2.138, -8.742], [0.149, 4.025, -8.486], [0.03, 0.124, -7.76], [2.595, 0.044, -7.752], [2.636, 5.035, -7.585], [5.092, 2.489, -7.176], [2.574, 2.484, -7.142], [4.957, 5.231, -7.106], [2.553, 6.395, -6.336], [5.099, 3.847, -6.335], [5.105, 6.422, -6.313], [2.556, 3.726, -6.282], [2.564, 1.279, -6.272], [0.011, 1.329, -6.267], [1.284, 6.404, -5.454], [3.817, 6.42, -5.443], [1.288, 1.26, -5.403], [1.289, 3.826, -5.412], [3.836, 1.262, -5.403], [3.809, 3.818, -5.397], [1.279, 5.106, -4.524], [3.823, 5.11, -4.522], [1.279, 7.657, -4.507], [3.828, -0.003, -4.506], [1.276, 2.555, -4.494], [3.843, 2.553, -4.491], [2.555, -0.0, -3.608], [2.56, 2.557, -3.599], [2.552, 5.113, -3.617], [5.109, -0.004, -3.612], [5.115, 2.554, -3.598], [5.107, 5.112, -3.622], [2.555, 1.278, -2.71], [2.555, 3.832, -2.71], [2.555, 6.387, -2.71], [5.11, 1.278, -2.71], [5.11, 3.832, -2.71], [5.11, 6.387, -2.71], [3.832, 6.387, -1.807], [3.832, 1.278, -1.807], [3.832, 3.832, -1.807], [1.278, 6.387, -1.807], [1.278, 1.278, -1.807], [1.278, 3.832, -1.807], [3.832, 7.665, -0.903], [3.832, 2.555, -0.903], [3.832, 5.11, -0.903], [1.278, 7.665, -0.903], [1.278, 2.555, -0.903], [1.278, 5.11, -0.903], [0.0, 5.11, 0.0], [0.0, 0.0, 0.0], [0.0, 2.555, 0.0], [2.555, 5.11, 0.0], [2.555, 0.0, 0.0], [2.555, 2.555, 0.0], [0.0, 6.387, 0.903], [0.0, 1.278, 0.903], [0.0, 3.832, 0.903], [2.555, 6.387, 0.903], [2.555, 1.278, 0.903], [2.555, 3.832, 0.903], [1.278, 3.832, 1.807], [1.278, 6.387, 1.807], [1.278, 1.278, 1.807], [3.832, 3.832, 1.807], [3.832, 6.387, 1.807], [3.832, 1.278, 1.807], [1.278, 5.11, 2.71], [1.278, 7.665, 2.71], [1.278, 2.555, 2.71], [3.832, 5.11, 2.71], [3.832, 7.665, 2.71], [3.832, 2.555, 2.71], [2.556, 2.548, 3.601], [2.556, 5.11, 3.595], [2.556, -0.001, 3.598], [0.0, 2.548, 3.604], [0.0, 5.11, 3.598], [0.001, 0.0, 3.603], [2.556, 6.39, 4.498], [2.556, 3.828, 4.501], [5.112, 3.828, 4.502], [5.114, 6.393, 4.507], [2.549, 1.27, 4.528], [5.107, 1.266, 4.533], [3.834, 3.844, 5.369], [1.28, 3.845, 5.37], [3.829, 6.375, 5.381], [1.288, 6.379, 5.386], [1.277, 1.264, 5.424], [3.825, 1.266, 5.42], [3.831, 5.114, 6.28], [1.279, 5.114, 6.281], [1.273, 2.558, 6.326], [3.832, 2.557, 6.325], [1.289, 7.638, 6.359], [3.813, 7.637, 6.352], [-0.003, 2.748, 7.142], [2.554, 2.692, 7.161], [-0.004, 7.523, 7.172], [2.555, 5.129, 7.175], [5.11, 5.141, 7.174], [2.553, 7.429, 7.24], [5.109, 3.896, 8.109], [2.556, 3.885, 8.114], [0.001, 0.468, 8.47], [2.555, 6.275, 8.83], [5.11, 6.255, 8.871], [0.001, 2.204, 9.061], [2.558, 2.208, 9.059], [3.833, 4.269, 9.407], [1.275, 4.267, 9.406], [1.361, 0.395, 9.688], [3.753, 0.394, 9.692], [1.297, 6.106, 11.012], [3.81, 6.107, 11.013], [1.289, 2.3, 11.13], [3.818, 2.3, 11.131], [5.11, 4.219, 11.637], [2.555, 4.211, 11.648], [5.111, 0.36, 11.711], [2.554, 0.362, 11.77], [5.112, 2.301, 13.123], [5.112, 6.109, 13.09], [2.554, 2.297, 13.137], [2.555, 6.11, 13.099], [3.837, 4.206, 13.756], [3.848, 0.37, 13.786], [1.275, 4.205, 13.758], [1.263, 0.37, 13.788], [3.836, 2.287, 15.191], [3.836, 6.121, 15.167], [1.276, 2.29, 15.195], [1.277, 6.118, 15.164], [2.566, 4.204, 15.819], [2.556, 0.372, 15.846], [5.105, 4.204, 15.824], [5.11, 0.372, 15.855], [2.558, 2.288, 17.256], [2.555, 6.12, 17.228], [5.108, 2.288, 17.26], [5.114, 6.12, 17.234], [1.287, 4.2, 17.879], [1.283, 0.377, 17.916], [3.836, 4.194, 17.889], [3.828, 0.384, 17.926]]}, "structure_relaxed_in_r2scan": {"lattice_angstrom": [[5.11, 0.0, 0.0], [0.0, 7.665, 0.0], [-1.297, -0.001, 30.817]], "species": ["Co", "Co", "Co", "Co", "Co", "Co", "Co", "Co", "Co", "Co", "Co", "Co", "Co", "Co", "Co", "Co", "B", "B", "B", "N", "N", "N", "N", "N", "N", "B", "B", "B", "B", "B", "B", "N", "N", "N", "N", "N", "N", "B", "B", "B", "B", "B", "B", "N", "N", "N", "N", "N", "N", "B", "B", "B", "B", "B", "B", "N", "N", "N", "N", "N", "N", "B", "B", "B", "B", "B", "B", "N", "N", "N", "N", "N", "N", "B", "B", "B", "B", "B", "B", "N", "N", "N", "N", "N", "N", "B", "B", "B", "B", "B", "B", "N", "N", "N", "N", "N", "N", "B", "B", "B", "B", "B", "B", "N", "N", "N", "N", "N", "N", "B", "B", "B", "B", "B", "B", "N", "N", "N", "Co", "Co", "Co", "Co", "Co", "Co", "Co", "Co", "Co", "Co", "Co", "Co", "Co", "Co", "Co", "Co", "Co", "Co", "Co", "Co", "Co", "Co", "Co", "Co", "Co", "Co", "Co", "Co", "Co", "Co", "Co", "Co", "Co", "Co", "Co", "Co", "Co", "Co", "Co", "Co"], "cartesian_positions_angstrom": [[0.014, 6.144, -11.194], [2.578, 2.241, -11.102], [2.572, 6.176, -11.142], [0.02, 2.296, -11.042], [3.782, 4.204, -10.587], [1.381, 4.205, -10.57], [1.295, 0.403, -10.242], [3.866, 0.398, -10.236], [1.187, 6.079, -9.111], [3.912, 6.06, -9.105], [1.417, 2.267, -8.842], [3.725, 2.272, -8.841], [0.023, 4.051, -8.754], [0.006, 0.266, -8.025], [2.554, 0.002, -7.752], [2.536, 5.039, -7.642], [5.092, 2.556, -7.147], [2.566, 2.525, -7.118], [5.109, 5.162, -7.11], [2.554, 6.376, -6.336], [5.104, 3.851, -6.292], [5.111, 6.37, -6.333], [2.554, 3.747, -6.265], [2.554, 1.312, -6.287], [-0.002, 1.363, -6.302], [1.277, 6.4, -5.462], [3.833, 6.402, -5.465], [1.266, 1.278, -5.428], [1.29, 3.823, -5.386], [3.84, 1.263, -5.426], [3.816, 3.83, -5.381], [1.279, 5.106, -4.514], [3.829, 5.114, -4.514], [1.272, 7.667, -4.531], [3.837, -0.006, -4.52], [1.275, 2.557, -4.485], [3.833, 2.551, -4.495], [2.551, -0.001, -3.629], [2.558, 2.552, -3.604], [2.554, 5.116, -3.618], [5.113, -0.004, -3.624], [5.105, 2.552, -3.604], [5.11, 5.114, -3.617], [2.555, 1.278, -2.71], [2.555, 3.832, -2.71], [2.555, 6.387, -2.71], [5.11, 1.278, -2.71], [5.11, 3.832, -2.71], [5.11, 6.387, -2.71], [3.832, 6.387, -1.807], [3.832, 1.278, -1.807], [3.832, 3.832, -1.807], [1.278, 6.387, -1.807], [1.278, 1.278, -1.807], [1.278, 3.832, -1.807], [3.832, 7.665, -0.903], [3.832, 2.555, -0.903], [3.832, 5.11, -0.903], [1.278, 7.665, -0.903], [1.278, 2.555, -0.903], [1.278, 5.11, -0.903], [0.0, 5.11, 0.0], [0.0, 0.0, 0.0], [0.0, 2.555, 0.0], [2.555, 5.11, 0.0], [2.555, 0.0, 0.0], [2.555, 2.555, 0.0], [0.0, 6.387, 0.903], [0.0, 1.278, 0.903], [0.0, 3.832, 0.903], [2.555, 6.387, 0.903], [2.555, 1.278, 0.903], [2.555, 3.832, 0.903], [1.278, 3.832, 1.807], [1.278, 6.387, 1.807], [1.278, 1.278, 1.807], [3.832, 3.832, 1.807], [3.832, 6.387, 1.807], [3.832, 1.278, 1.807], [1.278, 5.11, 2.71], [1.278, 7.665, 2.71], [1.278, 2.555, 2.71], [3.832, 5.11, 2.71], [3.832, 7.665, 2.71], [3.832, 2.555, 2.71], [2.555, 2.552, 3.612], [2.555, 5.113, 3.597], [2.555, -0.005, 3.609], [-0.0, 2.547, 3.612], [-0.0, 5.109, 3.6], [0.0, 0.005, 3.611], [2.554, 6.385, 4.5], [2.555, 3.832, 4.505], [5.112, 3.824, 4.505], [5.109, 6.394, 4.495], [2.556, 1.275, 4.533], [5.111, 1.275, 4.548], [3.833, 3.847, 5.387], [1.278, 3.846, 5.389], [3.833, 6.38, 5.384], [1.275, 6.38, 5.383], [1.288, 1.26, 5.45], [3.824, 1.262, 5.451], [3.837, 5.117, 6.269], [1.274, 5.118, 6.268], [1.276, 2.561, 6.352], [3.834, 2.564, 6.351], [1.292, 7.627, 6.352], [3.816, 7.628, 6.352], [-0.0, 2.77, 7.173], [2.554, 2.73, 7.209], [-0.001, 7.521, 7.191], [2.556, 5.161, 7.161], [5.111, 5.15, 7.178], [2.554, 7.34, 7.207], [5.11, 3.925, 8.133], [2.555, 3.946, 8.122], [-0.001, 0.504, 8.465], [2.556, 6.279, 8.898], [5.111, 6.29, 8.948], [0.002, 2.267, 9.159], [2.558, 2.337, 9.211], [3.856, 4.308, 9.564], [1.256, 4.307, 9.562], [1.404, 0.442, 9.748], [3.711, 0.442, 9.751], [1.274, 6.16, 11.124], [3.839, 6.159, 11.124], [1.276, 2.354, 11.278], [3.838, 2.354, 11.279], [5.111, 4.268, 11.787], [2.557, 4.274, 11.788], [5.111, 0.428, 11.854], [2.556, 0.428, 11.89], [5.113, 2.331, 13.382], [5.112, 6.159, 13.281], [2.555, 2.33, 13.378], [2.556, 6.166, 13.294], [3.832, 4.253, 13.916], [3.842, 0.419, 13.989], [1.281, 4.254, 13.919], [1.271, 0.419, 13.99], [3.834, 2.319, 15.494], [3.835, 6.155, 15.428], [1.279, 2.32, 15.496], [1.278, 6.157, 15.426], [2.564, 4.241, 16.042], [2.557, 0.409, 16.124], [5.106, 4.242, 16.042], [5.11, 0.409, 16.129], [2.562, 2.31, 17.625], [2.552, 6.146, 17.548], [5.106, 2.308, 17.624], [5.111, 6.149, 17.549], [1.278, 4.237, 18.117], [1.281, 0.401, 18.285], [3.836, 4.229, 18.179], [3.831, 0.413, 18.313]]}}], "notes_on_the_results": {"notes": ["the learned potential has no spin; in r²SCAN the moments were started parallel, and some may have turned over; no other start was tried, though another order may lie lower, and the real crystal may be antiferromagnetic or nonmagnetic"]}, "run_times": ["structure search with the learned potential PET-MAD (158 atoms): 1,069 s on 16 vCPUs (AMD EPYC).", "r²SCAN relaxation in our DFT code (158 atoms): 908 s on 16 vCPUs (AMD EPYC).", "r²SCAN single point in our DFT code (158 atoms): 4,206 s on 16 vCPUs (AMD EPYC).", "r²SCAN relaxation of the bulk contact, strained and unstrained, in our DFT code (2 atoms): 31 s on 4 vCPUs (AMD EPYC)."]}